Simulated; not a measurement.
{"formula": "Ni2RhGa3", "space_group": "P4/mmm", "property": "plasma frequency and Fermi velocity", "method": {"name": "r²SCAN", "program": "The DFT code and BoltzTraP2 26.3.1", "known_error": "In our tests on 28 metals, its plasma frequencies missed the measured ones by 13% in the median and were mostly too high, most of all in the magnets Fe and FeSn, at 1.7 and 2.6 times the measured."}, "notes": ["BoltzTraP2 interpolated the bands from 612 irreducible k-points. The sums over the Fermi surface are at 300 K, without spin–orbit coupling. The plasma frequency is Drude's, unscreened. All electrons are taken to have one mean free path λ, which isn't calculated. Correlations that make electrons heavier are left out."], "values": {"plasma_frequency_eV": 5.55, "rms_fermi_velocity_1e5_m_per_s": 6.64, "resistivity_times_mean_free_path_1e-16_ohm_m2": 11.0, "lowest_plasma_frequency_eV": 5.01, "highest_plasma_frequency_eV": 5.81, "resistivity_times_mean_free_path_along_best_axis_1e-16_ohm_m2": 10.2, "resistivity_times_mean_free_path_along_worst_axis_1e-16_ohm_m2": 13.0}, "structure": {"cell": {"a": 2.921, "c": 8.774}, "sites": [["Ni", "2g", 0, 0, 0.3378], ["Rh", "1a", 0, 0, 0], ["Ga", "1d", 0.5, 0.5, 0.5], ["Ga", "2h", 0.5, 0.5, 0.1791]], "relaxed_in": "r²SCAN", "starting_structure": "a calculated one from the Alexandria database"}, "ground_state": {"method": "r²SCAN", "program": "dft", "energy_above_hull_meV_per_atom": 41, "magnetic_order": "none"}, "notes_on_the_results": {"notes": ["The plasma frequency is 5.81 eV in the ab plane and 5.01 along c, with a root mean square of 5.55. On their own k-mesh, these sums have 0.33 states per eV and atom at the Fermi level.", "The resistivity times λ is 10.2 × 10⁻¹⁶ Ω m² in the ab plane and 13.0 along c, with a harmonic mean of 11.0."]}, "run_times": {"this_property": ["r²SCAN single point with band energies, 4 runs (6 atoms, 588 k-points): from 10 s (bands at 105 k-points) to 22 s (bands at 320 k-points) on 4 vCPUs (AMD EPYC), summing to 68 s.", "r²SCAN single point with band energies (6 atoms, 588 k-points, bands at 612 k-points): 8 s on 16 vCPUs (AMD EPYC).", "BoltzTraP2, band interpolation and Boltzmann transport, 3 runs (6 atoms, 5 bands): from 6 s (105 irreducible k-points) to 12 s (612 irreducible k-points) on 4 vCPUs (AMD EPYC), summing to 28 s.", "Together these used 8.5 vCPU-minutes."]}}